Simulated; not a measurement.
{"formula": "Au2InBi", "space_group": "Pm", "property": "relaxed structure and formation energy", "method": {"name": "r²SCAN", "program": "dft", "known_error": "On compounds other than oxides and halides in our tests, it missed measured formation enthalpies by 0.06 eV per atom and volumes by 1.6% on average. Its competing phases and elements may have used any of our builds. Put on one zero, their energies agreed within 0.13 meV per atom in nine of ten, but about one magnetic run in fifty ended in another state."}, "notes": ["A learned potential took the relaxation's first steps, and DFT finished it. No distortion of lower symmetry was looked for, except any that an order of spins or orbitals brings, so the crystal may be unstable against one.", "The values with spin–orbit coupling rest on a further run, with no atom moved. All the others leave it out. In our tests on four compounds of Pb, formation energies lay 0.12 eV per atom below measured enthalpies on average without the coupling, and 0.03 below with it.", "The hull is built from a list of measured and predicted phases of these elements, in the same method. Most of those were relaxed by a learned potential and then loosely by DFT, which in a few left the potential's cell as it was.", "In our tests the cohesive energies of 22 transition metals missed by 0.4 eV per atom on average, and a compound carries its elements' errors in proportion.", "Without spin–orbit coupling, which lowers free atoms of Tl, Pb, Bi and Po, the cohesive energy is too high.", "The states at the Fermi level are averaged over about 0.1 eV.", "A label such as Au1 counts that element's sites, in the structure's order.", "The formation energy is relative to fcc Au, tetragonal In and rhombohedral Bi."], "caution": "Some of these results are doubtful; see the notes after them.", "values": {"formation_energy_eV_per_atom": -0.108, "energy_above_hull_meV_per_atom": 46, "cohesive_energy_eV_per_atom": 2.99, "band_gap_eV": 0.0, "states_at_fermi_level_per_eV_per_atom": 0.38, "unenhanced_sommerfeld_coefficient_mJ_per_K2_per_mol_of_atoms": 0.9, "density_g_per_cm3": 12.89, "volume_Å3_per_atom": 23.11, "magnetic_order": "none", "formation_energy_with_spin_orbit_eV_per_atom": -0.077, "band_gap_with_spin_orbit_eV": 0.0, "states_at_fermi_level_with_spin_orbit_per_eV_per_atom": 0.39, "dimensions_of_bonding": 3, "is_polar": true, "nearest_neighbours_Å": {"Au–Bi": 2.87, "Au–In": 2.9}, "neighbours": {"Au1": "2 In at 2.90 and 3.00 Å, 4 Bi (2 at 2.93 and 2 at 2.99 Å) and 2 Au at 2.93 Å", "Au2": "2 Bi at 2.87 and 3.04 Å, 4 In (2 at 2.92 and 2 at 2.98 Å) and 2 Au at 2.93 Å", "In": "6 Au at 2.90 to 3.00 Å", "Bi": "6 Au at 2.87 to 3.04 Å"}, "shortest_distances_of_other_pairs_Å": {"In–Bi": 3.7, "In–In": 3.93, "Bi–Bi": 3.93}, "lowest_mixture_of_other_formulas": [{"formula": "Au3InBi2", "space_group": "Cmcm", "share_of_atoms": 0.75, "formation_energy_eV_per_atom": -0.107, "structure_is_from": "Alexandria"}, {"formula": "AuIn", "space_group": "Cmcm", "share_of_atoms": 0.25, "formation_energy_eV_per_atom": -0.28, "structure_is_from": "our own calculations"}], "energy_above_that_mixture_meV_per_atom": 42}, "structure": {"cell": {"a": 4.26, "b": 3.934, "c": 5.726, "beta": 105.59}, "sites": [["Au", "1a", 0, 0, 0], ["Au", "1b", 0.2973, 0.5, 0.3728], ["In", "1a", 0.8245, 0, 0.4739], ["Bi", "1b", 0.4723, 0.5, 0.8927]], "relaxed_in": "r²SCAN", "before_relaxation": {"source": "a calculated one from the Alexandria database", "space_group": "Pm", "cell": {"a": 3.99, "b": 4.343, "c": 5.772, "beta": 109.22}, "sites": [["Au", "1a", 0, 0, 0], ["Au", "1b", 0.1947, 0.5, 0.3613], ["In", "1a", 0.7431, 0, 0.465], ["Bi", "1b", 0.4504, 0.5, 0.892]]}}, "notes_on_the_results": {"notes": ["The crystal's relaxation moved far from the starting structure.", "The crystal lies 46 meV per atom above another structure of this formula, one built by analogy with a form of Au₂SnBi, in space group Pmmn. That structure has a formation energy of −0.155 eV per atom and 24.0 Å³ per atom, and is listed with 8 atoms in its primitive cell. On its own mesh of k-points, that structure's gap is zero in r²SCAN.", "No lower state came from starting with parallel or opposed spins."]}, "run_times": {"relaxation_and_ground_state": ["The learned potential PET-MAD, first guess at the structure, which DFT may not use (4 atoms): 21 s on 4 vCPUs (AMD EPYC).", "r²SCAN single point, 9 runs: from 8 s (4 atoms, 96 k-points, spin-polarised) to 36 s (8 atoms, 168 k-points, spin-polarised, light settings) on 4 vCPUs, summing to 2.6 min.", "r²SCAN single point, 2 runs (8 atoms, spin-polarised, light settings): 3 s (175 k-points) and 3 s (180 k-points) on one H100 GPU.", "r²SCAN relaxation, 2 runs (4 atoms, 420 k-points): 17 s (2 steps) and 84 s (14 steps) on 4 vCPUs (Intel Xeon).", "r²SCAN relaxation (4 atoms, 2,288 k-points, 8 steps): 6 s on one H100 GPU.", "r²SCAN single point with band energies (4 atoms, 490 k-points, bands at 609 k-points): 39 s on 4 vCPUs (Intel Xeon 6975P-C).", "r²SCAN single point with density of states (4 atoms, 1,600 k-points): 55 s on 4 vCPUs (Intel Xeon 6975P-C).", "r²SCAN+SOC single point with density of states (4 atoms, 1,600 k-points): 5 s on one H100 GPU.", "Together these used 25 vCPU-minutes and 17 s of an H100."]}}